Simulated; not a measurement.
{"material": "amorphous SiO₂/largely crystalline HfO₂ with an oxide layer of 50% Al and 50% Hg", "family": "dipole layers between amorphous silica and largely crystalline hafnia", "design": {"dopant": "Hg", "codopant": "Al", "share": 50}, "added_cations_1e14_per_cm2": {"Al": 3.63, "Hg": 3.63}, "method": "Learned potentials made this structure. NEP89 quenched the two films, and PET-MAD relaxed them, and then, with every mass set to 25 u, melted the middle of the stack at 5000 K, held it at 3200 K for 4.5 ps, cooled it to 1400 K in 9 ps and then to 100 K, and relaxed it. r²SCAN at 500 eV (PAW, Γ point, dipole correction) then relaxed it for up to 12 steps, towards 0.12 eV/Å. Atoms tagged 0 stayed where the potentials put them, and those tagged 2 moved as one body. The undoped stacks' and crystalline oxides' values were calculated beforehand in the DFT code, with the same PAW files. A threshold shift is the vacuum step of a blank, which is the same stack with a layer of HfO₂, less this stack's.", "check_against_measurements": "This method missed its check: for six elements, differences between mean shifts were 0.32 V off, where 0.25 was allowed and predicting no change gives 0.44. That supports a large change's direction, and not its size. The other quantities are unchecked. Measured with Al alone, in other stacks: +40 mV for each 10¹⁴/cm² (Suarez-Segovia et al., IEEE Electron Device Letters), and +0.12 V for 0.56 nm of its oxide (Zheng et al., IEEE Transactions on Electron Devices, 2022). No measured shift was compared for Hg.", "limits": "There is no silicon channel, gate metal or fixed charge, and the layer was put at the interface by hand. The potentials have no explicit long-range electrostatics. PET-MAD's energies favour large dipoles more than r²SCAN's do, so it probably exaggerates differences between layers. The slab's free faces can set its gap. The melt's height is fixed by an assumed volume for each oxide, which the added thickness mostly repeats.", "note": "This is one small glass. Its step scatters from glass to glass by 0.6 to 1.2 V, depending on the layer, so only the mean of many is a prediction. A state's shares are as the DFT code divides it among the atoms, and another division would give other shares.", "zero_of_the_shifts": "The blank only adds HfO₂ to HfO₂, which should shift nothing, yet its vacuum step lies 0.26 ± 0.05 V from that of the stack with no layer, for an unknown cause. So the zero of these shifts is unsure by about that much, and those from the blank were mostly more negative than the measured ones.", "threshold_shift_of_all_cells_V": {"mean": -0.323, "standard_error": 0.075, "cells": 103, "mean_from_the_stack_with_no_layer": -0.052}, "r2SCAN": {"vacuum_step_hafnia_less_silica_eV": -0.86, "slab_gap_eV": 0.516, "highest_filled_state_shares": {"O": 0.9, "Si": 0.0, "Hf": 0.03, "Hg": 0.07, "Al": 0.0}, "lowest_empty_state_shares": {"O": 0.49, "Si": 0.01, "Hf": 0.02, "Hg": 0.48, "Al": 0.0}, "threshold_shift_V": -0.733, "largest_force_left_eV_per_angstrom": 0.13, "dopants": {"Al": {"effective_coordination_number": 4.31, "oxygen_bond_angstrom": 1.81, "share_of_its_oxygens_on_Si": 0.24, "share_of_its_oxygens_on_Hf": 0.71}, "Hg": {"effective_coordination_number": 2.21, "oxygen_bond_angstrom": 2.096, "share_of_its_oxygens_on_Si": 0.25, "share_of_its_oxygens_on_Hf": 0.62}}, "Si_O_Si_bridges": 46, "oxygens_on_one_Si": 4, "O_O_bonds": 0}, "structure_from_the_learned_potentials": {"cell_angstrom": [10.5, 10.5, 29.0], "elements": "O O O Si O Si O Si O O O Si Si O Si O Si O O Si O O O Si Si O O O Si Si O Si O Si O Si O Si O Si O O Si O Si O O O O Si O O O O O O O O O O Si O Si O Si O O O O O Si O O O O O Hf O Hf Hf Hf Hf O O O O Hf O O Hf O O Hf O O Hf O O Hf O O O Hf O O O O Hf O Hf Hf O O O Hf O Hf O Hf O Hf O O Hf O O O O O O O O O O Hf Hf O Hf O Hf O O Hf O O O O Hg O Hg O O O Hg O Al Al O Al O Al Hg", "tags": "000101100101110000010110110111000110101010011011010010101100001101010001111121112211212122222212221121112121221222111212111222212112112122122112111111111111111111", "positions_angstrom": [[5.747, 2.725, 7.749], [1.735, 3.892, 5.781], [0.318, 4.396, 7.927], [6.16, 3.188, 9.235], [6.294, 5.914, 7.609], [4.93, 4.124, 11.769], [1.398, 3.904, 10.39], [0.259, 4.372, 6.3], [9.318, 0.576, 5.519], [8.232, 5.43, 12.496], [5.131, 6.697, 5.514], [9.766, 8.667, 11.264], [0.619, 4.977, 9.42], [1.45, 2.694, 13.045], [8.843, 1.992, 6.179], [10.344, 5.91, 5.897], [7.461, 5.685, 8.711], [9.013, 8.357, 6.159], [1.593, 8.544, 7.883], [6.898, 8.003, 10.63], [6.5, 4.325, 5.558], [5.735, 8.854, 9.876], [9.8, 10.001, 12.173], [5.953, 2.95, 6.16], [1.654, 7.955, 9.382], [6.688, 7.694, 12.203], [3.918, 0.04, 8.746], [9.79, 5.376, 10.304], [9.684, 5.736, 11.897], [4.301, 8.959, 9.118], [9.634, 3.344, 5.689], [9.035, 6.769, 6.361], [1.346, 0.962, 8.551], [1.738, 3.873, 12.0], [5.665, 2.751, 12.275], [6.416, 5.857, 5.98], [0.487, 8.656, 10.216], [2.049, 9.017, 6.4], [6.305, 1.778, 9.962], [10.226, 0.905, 8.582], [7.014, 6.515, 9.992], [4.352, 7.884, 7.852], [3.193, 3.701, 6.509], [1.499, 6.34, 9.319], [6.889, 6.267, 13.011], [0.735, 9.336, 5.543], [3.084, 8.37, 10.028], [5.629, 5.346, 12.54], [9.304, 1.963, 7.748], [6.073, 1.315, 11.508], [8.743, 6.346, 7.934], [9.842, 10.011, 7.855], [0.346, 4.784, 12.634], [4.4, 3.028, 5.596], [8.364, 8.671, 10.435], [3.531, 5.275, 6.99], [5.123, 4.102, 10.128], [3.319, 4.243, 12.096], [7.236, 1.981, 5.844], [2.794, 10.474, 6.508], [9.833, 9.723, 6.255], [7.792, 6.409, 5.406], [9.089, 0.884, 11.611], [9.416, 2.228, 12.366], [3.943, 6.858, 6.616], [9.653, 0.99, 10.077], [7.516, 4.09, 9.028], [9.964, 7.315, 12.157], [2.828, 7.73, 5.803], [3.059, 2.506, 7.631], [2.815, 0.906, 7.861], [7.501, 0.62, 11.791], [2.176, 2.701, 19.981], [3.86, 2.52, 18.003], [2.301, 4.177, 16.238], [2.214, 7.982, 19.996], [0.462, 5.577, 23.164], [2.301, 0.194, 19.777], [7.656, 1.527, 19.322], [0.528, 1.289, 19.481], [2.213, 8.241, 22.059], [7.461, 5.578, 23.164], [3.947, 5.051, 17.982], [0.416, 7.944, 18.014], [7.462, 6.83, 21.58], [5.732, 5.469, 19.776], [9.211, 8.241, 22.062], [5.814, 2.721, 19.794], [7.459, 4.106, 21.776], [5.708, 2.99, 22.066], [0.46, 9.356, 21.776], [9.21, 4.43, 23.591], [7.462, 0.325, 23.17], [7.459, 1.579, 21.588], [8.092, 0.774, 17.431], [0.461, 0.324, 23.17], [5.716, 9.678, 23.592], [2.211, 4.428, 23.594], [2.083, 3.906, 18.309], [0.63, 10.426, 17.902], [7.464, 9.359, 21.773], [5.407, 8.014, 19.748], [7.343, 6.736, 19.373], [6.018, 0.244, 19.263], [5.706, 1.622, 23.542], [6.046, 3.204, 16.321], [2.209, 6.87, 23.532], [0.318, 6.562, 19.454], [5.711, 6.873, 23.534], [3.96, 5.577, 23.162], [2.936, 6.096, 16.13], [3.958, 4.104, 21.774], [9.209, 9.676, 23.594], [9.212, 1.62, 23.542], [7.82, 2.275, 16.025], [4.657, 6.046, 15.379], [2.178, 9.173, 18.382], [2.208, 1.618, 23.545], [9.287, 9.337, 18.085], [5.708, 4.432, 23.588], [4.116, 1.163, 19.416], [7.102, 6.622, 14.545], [7.424, 8.545, 18.382], [2.209, 2.987, 22.069], [0.461, 6.829, 21.579], [3.961, 6.83, 21.579], [2.213, 9.675, 23.589], [8.951, 5.479, 19.443], [9.213, 6.871, 23.536], [9.223, 0.241, 19.677], [6.712, 5.906, 17.492], [0.461, 1.577, 21.587], [3.168, 7.433, 17.689], [0.36, 5.088, 18.027], [9.209, 2.99, 22.068], [3.888, 6.496, 19.462], [3.958, 1.578, 21.587], [5.714, 8.241, 22.06], [9.258, 7.959, 19.946], [3.963, 0.325, 23.17], [3.966, 9.357, 21.776], [9.313, 2.789, 20.015], [5.736, 4.056, 18.139], [0.461, 4.104, 21.777], [2.14, 5.437, 19.741], [9.364, 3.083, 15.049], [1.72, 6.984, 14.881], [4.143, 1.019, 13.682], [9.034, 8.951, 16.108], [6.603, 9.812, 15.443], [5.705, 8.382, 16.573], [4.87, 0.313, 11.85], [0.37, 2.685, 18.064], [3.678, 2.509, 15.664], [7.134, 1.046, 14.654], [5.694, 9.174, 18.35], [10.275, 3.036, 13.599], [7.908, 3.295, 18.026], [9.516, 3.944, 18.597], [4.038, 9.993, 18.079], [6.136, 6.718, 16.004], [0.036, 7.931, 15.311]]}, "structure_after_r2SCAN": {"cell_angstrom": [10.5, 10.5, 29.0], "elements": "O O O Si O Si O Si O O O Si Si O Si O Si O O Si O O O Si Si O O O Si Si O Si O Si O Si O Si O Si O O Si O Si O O O O Si O O O O O O O O O O Si O Si O Si O O O O O Si O O O O O Hf O Hf Hf Hf Hf O O O O Hf O O Hf O O Hf O O Hf O O Hf O O O Hf O O O O Hf O Hf Hf O O O Hf O Hf O Hf O Hf O O Hf O O O O O O O O O O Hf Hf O Hf O Hf O O Hf O O O O Hg O Hg O O O Hg O Al Al O Al O Al Hg", "tags": "000101100101110000010110110111000110101010011011010010101100001101010001111121112211212122222212221121112121221222111212111222212112112122122112111111111111111111", "positions_angstrom": [[5.747, 2.725, 7.749], [1.735, 3.892, 5.781], [0.318, 4.396, 7.927], [6.156, 3.196, 9.218], [6.294, 5.914, 7.609], [4.939, 4.203, 11.693], [1.434, 3.907, 10.375], [0.259, 4.372, 6.3], [9.318, 0.576, 5.519], [8.249, 5.426, 12.469], [5.131, 6.697, 5.514], [9.78, 8.673, 11.227], [0.64, 4.978, 9.405], [1.566, 2.725, 13.048], [8.843, 1.992, 6.179], [10.344, 5.91, 5.897], [7.461, 5.685, 8.711], [9.013, 8.357, 6.159], [1.593, 8.544, 7.883], [6.929, 8.036, 10.587], [6.5, 4.325, 5.558], [5.742, 8.886, 9.875], [9.806, 9.986, 12.173], [5.953, 2.95, 6.16], [1.674, 7.958, 9.378], [6.765, 7.754, 12.175], [3.918, 0.04, 8.746], [9.805, 5.35, 10.288], [9.703, 5.728, 11.868], [4.307, 8.961, 9.104], [9.634, 3.344, 5.689], [9.035, 6.769, 6.361], [1.346, 0.962, 8.551], [1.781, 3.898, 11.973], [5.7, 2.859, 12.259], [6.416, 5.857, 5.98], [0.515, 8.674, 10.21], [2.049, 9.017, 6.4], [6.259, 1.792, 9.976], [10.226, 0.905, 8.582], [7.03, 6.533, 9.989], [4.352, 7.884, 7.852], [3.193, 3.701, 6.509], [1.514, 6.342, 9.327], [6.916, 6.301, 12.928], [0.735, 9.336, 5.543], [3.104, 8.365, 10.028], [5.638, 5.439, 12.422], [9.304, 1.963, 7.748], [6.119, 1.394, 11.539], [8.743, 6.346, 7.934], [9.842, 10.011, 7.855], [0.376, 4.782, 12.617], [4.4, 3.028, 5.596], [8.39, 8.702, 10.382], [3.531, 5.275, 6.99], [5.102, 4.128, 10.068], [3.348, 4.32, 12.079], [7.236, 1.981, 5.844], [2.794, 10.474, 6.508], [9.833, 9.723, 6.255], [7.792, 6.409, 5.406], [9.147, 0.894, 11.611], [9.543, 2.219, 12.362], [3.943, 6.858, 6.616], [9.675, 0.986, 10.08], [7.516, 4.09, 9.028], [9.962, 7.31, 12.11], [2.828, 7.73, 5.803], [3.059, 2.506, 7.631], [2.815, 0.906, 7.861], [7.549, 0.706, 11.794], [2.027, 2.685, 19.648], [3.793, 2.589, 17.731], [2.107, 4.223, 15.777], [2.044, 7.963, 19.685], [0.292, 5.568, 22.875], [2.124, 0.201, 19.495], [7.476, 1.501, 19.112], [0.346, 1.298, 19.208], [2.043, 8.233, 21.77], [7.291, 5.569, 22.875], [3.763, 5.09, 17.644], [0.262, 7.948, 17.706], [7.293, 6.821, 21.292], [5.536, 5.442, 19.522], [9.042, 8.232, 21.773], [5.669, 2.714, 19.557], [7.29, 4.097, 21.487], [5.539, 2.982, 21.777], [0.291, 9.348, 21.488], [9.04, 4.421, 23.302], [7.293, 0.317, 22.881], [7.29, 1.571, 21.3], [7.96, 0.79, 17.175], [0.292, 0.316, 22.882], [5.546, 9.67, 23.303], [2.042, 4.419, 23.305], [1.941, 3.889, 18.031], [0.439, 10.446, 17.626], [7.294, 9.35, 21.484], [5.237, 7.997, 19.44], [7.199, 6.778, 19.114], [5.84, 0.253, 18.99], [5.537, 1.613, 23.254], [5.934, 3.307, 15.935], [2.04, 6.861, 23.243], [0.165, 6.561, 19.16], [5.542, 6.864, 23.245], [3.79, 5.569, 22.873], [2.705, 6.237, 15.872], [3.788, 4.096, 21.485], [9.04, 9.668, 23.306], [9.043, 1.611, 23.254], [7.782, 2.276, 15.843], [4.457, 6.067, 15.127], [2.007, 9.215, 18.11], [2.039, 1.609, 23.256], [9.136, 9.328, 17.854], [5.539, 4.423, 23.299], [3.934, 1.193, 19.142], [7.04, 6.59, 14.48], [7.246, 8.576, 18.098], [2.039, 2.979, 21.78], [0.291, 6.82, 21.29], [3.792, 6.822, 21.29], [2.044, 9.667, 23.3], [8.792, 5.482, 19.095], [9.044, 6.862, 23.247], [9.045, 0.218, 19.418], [6.525, 5.899, 17.279], [0.291, 1.569, 21.298], [3.021, 7.492, 17.406], [0.241, 5.106, 17.687], [9.04, 2.981, 21.779], [3.698, 6.516, 19.2], [3.789, 1.57, 21.298], [5.544, 8.233, 21.771], [9.085, 7.94, 19.624], [3.794, 0.316, 22.881], [3.796, 9.349, 21.487], [9.124, 2.794, 19.688], [5.557, 4.09, 18.017], [0.292, 4.096, 21.488], [1.98, 5.408, 19.429], [9.39, 3.007, 14.986], [1.564, 7.168, 14.622], [4.543, 1.185, 13.945], [8.815, 9.059, 15.823], [6.562, 9.76, 15.249], [5.508, 8.378, 16.311], [4.924, 0.41, 12.023], [0.205, 2.704, 17.778], [3.991, 3.501, 15.314], [6.897, 1.111, 14.476], [5.507, 9.188, 18.085], [10.386, 3.051, 13.587], [7.68, 3.317, 17.71], [9.37, 3.958, 18.282], [3.867, 10.033, 17.787], [5.953, 6.71, 15.827], [-0.141, 8.097, 15.033]]}, "run_times": ["melt and quench of 2 cells with the learned potential PET-MAD, 64 runs (162 atoms): 2,296 to 6,358 s each on 4 vCPUs (AMD EPYC, Intel Xeon).", "r²SCAN relaxation, 126 runs (162 atoms): 115 to 1,462 s each on 16 vCPUs (AMD EPYC, Intel Xeon).", "HSE06 single point, 4 runs (162 atoms): 617 to 666 s each on 16 vCPUs (AMD EPYC)."]}